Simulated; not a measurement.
{"formula": "Sr2Cu3AlGe4", "space_group": "P-4m2", "property": "plasma frequency and Fermi velocity", "method": {"name": "r²SCAN", "program": "The DFT code and BoltzTraP2 26.3.1", "known_error": "In our tests on 28 metals, its plasma frequencies missed the measured ones by 13% in the median and were mostly too high, most of all in the magnets Fe and FeSn, at 1.7 and 2.6 times the measured."}, "notes": ["BoltzTraP2 interpolated the bands from 702 irreducible k-points. The sums over the Fermi surface are at 300 K, without spin–orbit coupling. The plasma frequency is Drude's, unscreened. All electrons are taken to have one mean free path λ, which isn't calculated. Correlations that make electrons heavier are left out."], "structure": {"cell": {"a": 4.183, "c": 10.765}, "sites": [["Sr", "2g", 0, 0.5, 0.2561], ["Cu", "1a", 0, 0, 0], ["Cu", "2g", 0, 0.5, 0.6292], ["Al", "1b", 0.5, 0.5, 0], ["Ge", "1c", 0.5, 0.5, 0.5], ["Ge", "1d", 0, 0, 0.5], ["Ge", "2g", 0, 0.5, 0.8606]], "relaxed_in": "r²SCAN", "starting_structure": "a calculated one from the Alexandria database"}, "values": {"plasma_frequency_eV": 4.41, "rms_fermi_velocity_1e5_m_per_s": 6.84, "resistivity_times_mean_free_path_1e-16_ohm_m2": 18.7, "lowest_plasma_frequency_eV": 2.36, "highest_plasma_frequency_eV": 5.14, "resistivity_times_mean_free_path_along_best_axis_1e-16_ohm_m2": 14.3, "resistivity_times_mean_free_path_along_worst_axis_1e-16_ohm_m2": 47.7}, "ground_state": {"method": "r²SCAN", "program": "dft", "energy_above_hull_meV_per_atom": 29, "magnetic_order": "none"}, "notes_on_the_results": {"notes": ["The plasma frequency is 5.14 eV in the ab plane and 2.36 along c, with a root mean square of 4.41. On their own k-mesh, these sums have 0.30 states per eV and atom at the Fermi level.", "The resistivity times λ is 14.3 × 10⁻¹⁶ Ω m² in the ab plane and 47.7 along c, with a harmonic mean of 18.7."]}, "run_times": {"this_property": ["r²SCAN single point with band energies (10 atoms, 256 k-points, bands at 50 k-points): 31 s on 4 vCPUs (AMD EPYC).", "r²SCAN single point with band energies, 6 runs (10 atoms, 256 k-points): from 14 s (bands at 276 k-points) to 56 s (bands at 320 k-points) on 16 vCPUs, summing to 2.8 min.", "BoltzTraP2, band interpolation and Boltzmann transport, 4 runs (10 atoms, 5 bands): from 6 s (50 irreducible k-points) to 11 s (702 irreducible k-points) on 4 vCPUs (AMD EPYC), summing to 30 s.", "Together these used 49 vCPU-minutes."]}}